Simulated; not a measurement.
{"formula": "SrVO3", "space_group": "Cmcm", "property": "magnetic ground state among collinear orders", "method": {"name": "r²SCAN+U (U = 1 eV on V)", "program": "dft", "known_error": "On oxides and halides with a U in our tests, it told rightly whether a magnet has a net moment or is an antiferromagnet in 158 of 184, missed measured ordered moments by 0.3 μB on average, and gave an order to 10 of 11 that really have none. Its competing phases and elements may have used any of our builds. Put on one zero, their energies agreed within 0.13 meV per atom in nine of ten, but about one magnetic run in fifty ended in another state."}, "notes": ["The moments are spins alone, and a site's is that within a sphere whose radius is about 0.4 of its atom's shortest bond.", "A label such as O1 counts that element's sites, in the structure's order.", "A U can give moments to a compound with one d electron that really has none, as it does the metal SrVO₃, and VO₂, whose ions really pair."], "caution": "Some of these results are doubtful; see the notes after them.", "structure": {"cell": {"a": 5.6, "b": 12.199, "c": 5.352}, "sites": [["Sr", "4c", 0, 0.1096, 0.25], ["V", "4c", 0, 0.4451, 0.25], ["O", "4c", 0, 0.3081, 0.25], ["O", "8e", 0.2802, 0, 0]], "relaxed_in": "r²SCAN+U (U = 1 eV on V)", "starting_structure": "a guess, made by putting other elements into another crystal's structure, and relaxing or resizing it with learned potentials"}, "values": {"magnetic_order": "ferromagnetic", "kind_of_order_is_decided_in_this_method": false, "net_moment_μB_per_formula_unit": 1.0, "magnetisation_T": 0.13, "site_moments_μB": {"V": 0.74, "O1": -0.07}, "list_of_orders": [{"order": "spins opposed in none of the V–V pairs at 2.99 Å, all at 5.60 Å and half at 6.14 Å", "energy_meV_per_magnetic_atom": 0.0}, {"order": "parallel spins", "energy_meV_per_magnetic_atom": 0}, {"order": "spins opposed in none of the V–V pairs at 2.99 Å, none at 5.60 Å and all at 6.14 Å", "energy_meV_per_magnetic_atom": 0.1}, {"order": "spins opposed in 1/4 of the V–V pairs at 2.99 Å, all at 5.60 Å and half at 6.14 Å", "energy_meV_per_magnetic_atom": 6.0}, {"order": "spins opposed in all of the V–V pairs at 2.99 Å, all at 5.60 Å and half at 6.14 Å", "energy_meV_per_magnetic_atom": 23}]}, "ground_state": {"method": "r²SCAN+U", "program": "dft", "energy_above_hull_meV_per_atom": 67}, "notes_on_the_results": {"notes": ["By their coarse meshes of k-points, the list's energies can be several meV off.", "The crystal lies 67 meV per atom above another structure of this formula, one built by analogy with a form of CaVO₃, in space group Cmmm.", "Another structure of this formula, a measured one (COD 1512117) in space group Pm-3m, lies 56 meV per atom below the crystal.", "The magnetic order is undecided, since the lowest states are too close to rank with confidence. One of them has opposed spins and no net moment, and the values are for another.", "This is the lowest state found from 11 collinear starts. The list's distances and energies, per V, are from rougher runs with fewer k-points, on the structure relaxed from parallel spins. With the full k-points, and relaxed only where that promised a gain, the best other state lies within 0.1 meV per V of it. The gap depends on the order: in r²SCAN+U and on the same k-points, another state, with opposed spins and no net moment, has a gap that is 0.06 eV wider. The list leaves out further states, from +12.1 up.", "The electrons with a U may settle in several states, and this is the lowest that a search found in this cell."]}}